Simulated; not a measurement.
{"formula": "FeGa2Cl6", "space_group": "C2/c", "property": "electric field gradients and quadrupole couplings", "method": {"name": "r²SCAN+U+rVV10 (U = 2.5 eV on Fe)", "program": "dft", "known_error": "In our tests on 74 crystals, none a known magnet or with a U, 83 quadrupole couplings lay typically 10% from the measured ones, but small ones can be far off, and in four salts with nearly degenerate d orbitals Fe's Mössbauer splittings were mostly 1.6 to 3 times too large."}, "notes": ["The gradients are for atoms at rest. Vzz is the tensor's principal value of largest size. A coupling is the size of eQVzz/h, for the isotope's tabulated quadrupole moment Q (Stone, IAEA, INDC(NDS)-0833, 2021). A site's number counts its element's sites in the structure's order.", "The gradients are those of the magnetic state, whose order, uneven filling of the orbitals or slight distortion can give a site a gradient or an asymmetry that the structure's symmetry forbids. Where it makes a site's atoms differ, the largest is given. An NQR line leaves out the hyperfine field of that order, which would split it.", "The remaining notes are on the crystal's structure and ground state.", "In our tests on five chlorides and bromides, the gap in r²SCAN with a U was up to 1.5 eV too narrow.", "r²SCAN+U+rVV10 can choose the wrong magnetic order, or give one to a crystal that really has none."], "caution": "The crystal's structure or ground state is in some doubt; see the notes after the results.", "values": {"sites": {"Fe": {"Vzz_1e21_V_per_m2": 13.4, "asymmetry": 0.27}, "Ga": {"Vzz_1e21_V_per_m2": -11.2, "asymmetry": 0.62, "isotope": "69Ga", "quadrupole_coupling_size_MHz": 46.4, "highest_NQR_line_MHz": 24.7}, "Cl1": {"Vzz_1e21_V_per_m2": -8.61, "asymmetry": 0.3, "Vzz_axis": "at 87° to its shortest bond (to Fe)", "isotope": "35Cl", "quadrupole_coupling_size_MHz": 17.0, "highest_NQR_line_MHz": 8.63}, "Cl2": {"Vzz_1e21_V_per_m2": -15.5, "asymmetry": 0.56, "Vzz_axis": "at 88° to its shortest bond (to Ga)", "isotope": "35Cl", "quadrupole_coupling_size_MHz": 30.6, "highest_NQR_line_MHz": 16.1}, "Cl3": {"Vzz_1e21_V_per_m2": 16.8, "asymmetry": 0.21, "Vzz_axis": "towards a neighbouring Ga", "isotope": "35Cl", "quadrupole_coupling_size_MHz": 33.2, "highest_NQR_line_MHz": 16.7}}}, "structure": {"cell": {"a": 13.828, "b": 10.588, "c": 6.243, "beta": 100.64}, "sites": [["Fe", "4e", 0, 0.0587, 0.25], ["Ga", "8f", 0.0876, 0.4197, 0.2599], ["Cl", "8f", 0.1013, 0.0912, 0.5894], ["Cl", "8f", 0.172, 0.4245, 0.6142], ["Cl", "8f", 0.13, 0.2488, 0.1109]], "relaxed_in": "r²SCAN+U+rVV10 (U = 2.5 eV on Fe)", "starting_structure": "a calculated one from the Alexandria database"}, "ground_state": {"method": "r²SCAN+U+rVV10", "program": "dft", "energy_above_hull_meV_per_atom": 55, "magnetic_order": "antiferromagnetic"}, "notes_on_the_results": {"notes": ["By Löwdin's projections, Cl1's p orbital along the axis of Vzz holds 1.96 electrons, and the two across it 1.83 each on average; Cl2's p orbital along the axis of Vzz holds 1.92 electrons, and the two across it 1.66 each on average; Cl3's p orbital along the axis of Vzz holds 1.60 electrons, and the two across it 1.89 each on average. These counts move charge from anions to cations, so they compare only between sites with like neighbours, and to about 0.03 electron. In our tests such counts followed large changes of a gradient, but not always those of about 10%.", "The remaining notes are on the crystal's structure and ground state.", "The crystal's relaxation moved far from the starting structure.", "In its magnetic order, a distortion shifts atoms by up to 0.02 Å, which is averaged out in the structure that is given.", "The electrons with a U may settle in several states, and this is the lowest that a search found in this cell."]}, "run_times": {"this_property": ["r²SCAN+U+rVV10 single point with electric field gradients (36 atoms, 54 k-points, spin-polarised): 86 s on 16 vCPUs (Intel Xeon).", "r²SCAN+U+rVV10 single point (36 atoms, 54 k-points, spin-polarised): 2.5 min on 16 vCPUs (Intel Xeon).", "Together these used 63 vCPU-minutes."]}}